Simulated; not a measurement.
{"formula": "YBiMg2O6", "space_group": "R3", "property": "spontaneous polarisation and its reversal", "method": {"name": "r²SCAN, by the Berry phase along a path from a relaxed non-polar structure, at 0 K", "program": "The DFT code, with our own scripts for that structure, the path, the branch and the barrier", "known_error": "In our tests on 22 ferroelectric phases, the polarisation at 0 K was typically 28% from the one measured at finite temperature and usually too high, by half or more in all five with barriers under 5 meV per atom. At worst it was 6.6 times the measured one in SrBi₂Ta₂O₉ and 3.5 times in Sn₂P₂S₆, or 1.9 and 2.3 times other published values, which we took up only after seeing those misses. No measurement tests the barrier or the field."}, "notes": ["The polarisation is the change from the reference, a non-polar structure halfway to the reversed crystal, on the one branch that the Berry phase follows over 7 points of a path from there to the crystal, which are interpolated and not relaxed. It is the charge that this route carries, and one that moves other atoms, or turns whole molecules, can give another size or the opposite sign.", "The reference was relaxed with its symmetry held, and is given with its own axes, origin and order of sites.", "The shifts of the crystal's sites run from the reference to the crystal, and are measured from the mean of the O atoms.", "The ideal field comes from the path's steepest slope of the energy against the polarisation, with the whole crystal turning over at once. Real crystals switch at far lower fields, by moving the walls between domains, if they don't break down first.", "Of five far references that were found, DFT was given only the two that a learned potential, PET-OMat, chose after relaxing each itself. No value here is the potential's.", "References were sought only in the crystal's primitive cell. An antipolar order that needs a larger cell wasn't tried, and could lie far lower, even below the crystal.", "Where a cation has a lone pair, as Pb, Bi and Sn can, r²SCAN can greatly overstate the polar distortion, as it did in PbTiO₃ and Sn₂P₂S₆.", "The values leave out spin–orbit coupling.", "The remaining notes are on the crystal's structure and ground state.", "The gap in r²SCAN is typically 20 to 30% too narrow, by our tests."], "caution": "Some of these results are doubtful; see the notes after them.", "structure": {"cell": {"a": 5.406, "c": 14.452}, "sites": [["Y", "3a", 0, 0, 0], ["Bi", "3a", 0, 0, 0.4885], ["Mg", "3a", 0, 0, 0.2814], ["Mg", "3a", 0, 0, 0.7844], ["O", "9b", 0.0056, 0.3105, 0.884], ["O", "9b", 0.028, 0.635, 0.0545]], "relaxed_in": "r²SCAN", "starting_structure": "a calculated one from the Alexandria database"}, "values": {"spontaneous_polarisation_μC_per_cm2": 78.5, "switching_barrier_upper_bound_meV_per_atom": 122, "polar_well_depth_upper_bound_meV_per_atom": 24.3, "ideal_switching_field_upper_bound_MV_per_cm": 70.6, "its_components_along_the_axes_μC_per_cm2": {"c": 78.5}, "quanta_between_branches_μC_per_cm2": {"c": 190}, "shifts_along_the_polarisation_Å": {"Y": 0.44, "Bi": 0.28, "Mg1": 1.76, "Mg2": 0.08, "O1": 0.18, "O2": -0.18}, "reference_band_gap_eV": 2.89, "reference_energy_above_the_crystal_meV_per_atom": 24.3, "reference_structure": {"space_group": "R-3", "cell": {"a": 5.36, "c": 15.907}, "sites": [["Y", "3a", 0, 0, 0], ["Bi", "3b", 0, 0, 0.5], ["Mg", "6c", 0, 0, 0.1902], ["O", "18f", 0.0126, 0.3178, 0.0976]]}}, "ground_state": {"method": "r²SCAN", "program": "dft", "energy_above_hull_meV_per_atom": 25, "magnetic_order": "none"}, "notes_on_the_results": {"notes": ["The path has a hump, 44% of the way from the crystal to the reference. It may be far smaller or absent on a better path, and another route could be easier. Without the hump, the barrier would be the reference's own height.", "The path has a gap at every point that was calculated.", "Another reference, in space group R32, lies 201 meV per atom above the crystal. It gives no polarisation, since it has no gap, or one under 0.15 eV, in r²SCAN (whose gaps are usually too narrow).", "The search went on to far references, which take a large shear, or a shift of over 1.2 Å for some atom or 0.56 Å as a root mean square. Their paths' values are printed only for comparison, since a real crystal may well not switch by so long a route.", "A far one, in space group P-1, lies 300 meV per atom above the crystal. Its unrelaxed path's barrier is 382 meV per atom, and it carries 111 μC/cm².", "A far one, in space group R32, lies 266 meV per atom above the crystal. Its unrelaxed path's barrier is 527 meV per atom, and it carries 78.5 μC/cm²."]}, "run_times": {"this_property": ["r²SCAN relaxation, 6 runs (10 atoms): from 8 s (81 k-points, 2 steps) to 14 s (108 k-points, 9 steps) on 4 vCPUs, summing to 67 s.", "r²SCAN relaxation, 2 runs (10 atoms): 8 s (144 k-points, 2 steps) and 17 s (100 k-points, 13 steps) on 16 vCPUs (AMD EPYC).", "r²SCAN single point, 3 runs (10 atoms): from 8 s to 12 s (both of those: 320 k-points) on 4 vCPUs (AMD EPYC), summing to 32 s.", "r²SCAN single point (10 atoms, 336 k-points): 8 s on 16 vCPUs (AMD EPYC).", "r²SCAN single point with band energies, 10 runs (10 atoms): from 6 s (81 k-points, bands at 31 k-points) to 23 s (180 k-points, bands at 22 k-points) on 4 vCPUs, summing to 1.9 min.", "r²SCAN single point with band energies, 2 runs (10 atoms): 12 s (180 k-points, bands at 475 k-points) and 13 s (6×6×6 k-mesh, bands at 688 k-points) on 16 vCPUs (AMD EPYC).", "r²SCAN single point with Berry-phase polarisation, 8 runs (10 atoms): from 11 s (6×6×6 k-mesh) to 21 s (9×9×9 k-mesh) on 4 vCPUs, summing to 2.0 min.", "r²SCAN single point with Berry-phase polarisation, 18 runs (10 atoms, 9×9×9 k-mesh): 8 to 28 s each on 16 vCPUs, summing to 4.7 min.", "The learned potential PET-OMat, screening of polarisation-switching paths (10 atoms, 5 paths): 18 s on 4 vCPUs (AMD EPYC).", "Together these used 1.9 vCPU-hours."]}}